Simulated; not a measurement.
{"formula": "Y4IrAu3", "space_group": "P4/mmm", "property": "Bader charges", "method": {"name": "r²SCAN, with Bader's analysis of the density", "program": "our DFT code", "known_error": "In our tests on over 100 crystals, our DFT code's and VASP's mean charges of an element differed by 0.01 e in the median, and by about 0.3 e at most, in perchlorates, where our DFT code's match a calculation with all the electrons."}, "notes": ["Sites are numbered by element in the order of the structure's list, and are given only where an element's atoms differ by 0.05 e or more.", "A Bader charge is not an oxidation state: in a salt it's usually smaller, and in an alloy it also counts how the atoms share the space.", "Our own script averages the atoms' charges, and gives any maximum of the density on a bond between two like atoms of a non-metal or metalloid to those atoms.", "Electrons between the atoms, as in an electride, count as an atom's unless the density has a maximum there.", "The values leave out spin–orbit coupling."], "structure": {"cell": {"a": 3.524, "c": 14.332}, "sites": [["Y", "2g", 0, 0, 0.1153], ["Y", "2g", 0, 0, 0.3721], ["Ir", "1c", 0.5, 0.5, 0], ["Au", "1d", 0.5, 0.5, 0.5], ["Au", "2h", 0.5, 0.5, 0.2467]], "relaxed_in": "r²SCAN", "starting_structure": "a calculated one from the Alexandria database"}, "values": {"mean_charges_e": {"Y": 1.72, "Ir": -1.94, "Au": -1.65}, "charges_of_unlike_sites_e": {"Au1": -1.71, "Au2": -1.62}, "mean_basin_volumes_Å3": {"Y": 15.1, "Ir": 28.7, "Au": 29.6}}, "ground_state": {"method": "r²SCAN", "program": "our DFT code", "energy_above_hull_meV_per_atom": 34, "magnetic_order": "none"}, "run_times": {"this_property": ["Our DFT code, r²SCAN single point with Bader charges (8 atoms, 484 k-points): 19 s on 4 vCPUs (AMD EPYC)."]}}